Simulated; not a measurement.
{"formula": "BaPdGe3", "space_group": "I4mm", "property": "surface energy and work function", "of": {"face": "(0 0 1)", "terminations": ["Ba, with Ge at 1.08 Å beneath it as cut", "Pd, with 2 Ge at 1.11 Å beneath it as cut"]}, "method": {"name": "r²SCAN on a slab", "program": "dft", "known_error": "In our r²SCAN tests, work functions were 0.2 eV too low on average and up to 0.7 (37 faces of 16 crystals), and five elements' mean surface energies within 21% of measurement; compounds' are untested."}, "notes": ["The surface stress is rough: in our test on one face of a metal, it went from 0.8 to 1.9 N/m with the mesh and the thickness.", "The cut breaks 19.1 Ba–Ge (3.49 Å), 19.1 Ba–Pd (3.58 Å) and 4.8 Pd–Ge (2.61 Å) bonds per nm², for the two new faces together.", "The slab's two sides differ, so its energy and stress are their means, and any pair of numbers is in the order of the terminations.", "The slab is bare and stoichiometric. A learned potential (PET-OMat) chose its cut and starting positions, from which r²SCAN relaxed it, with its middle held. A reconstruction may have been missed, and no other thickness was tried."], "values": {"mean_surface_energy_J_per_m2": 0.89, "work_function_eV": [2.06, 4.62], "mean_tensile_surface_stress_averaged_over_directions_N_per_m": 0.3, "outer_atoms_move_out_from_slab_middle_A": [{"Ba": -0.16}, {"Pd": -0.14}]}, "structure": {"cell": {"a": 4.574, "c": 10.424}, "sites": [["Ba", "2a", 0, 0, 0], ["Pd", "2a", 0, 0, 0.3529], ["Ge", "2a", 0, 0, 0.6038], ["Ge", "4b", 0, 0.5, 0.2465]], "relaxed_in": "r²SCAN", "starting_structure": "a calculated one from the Materials Project", "slab": {"atoms": 15, "thickness_A": 15.6, "surface_cell": {"a": 4.57, "b": 4.57, "gamma": 90.0}}}, "ground_state": {"method": "r²SCAN", "program": "dft", "energy_above_hull_meV_per_atom": 0, "magnetic_order": "none"}, "notes_on_the_results": {"notes": ["Another cut of this face gives 0.89 J/m², as the mean of its two sides."]}, "run_times": {"this_property": ["The learned potential PET-OMat, first guess at the structure, which DFT may not use (5 atoms): 6 s on 4 vCPUs (Intel Xeon).", "The learned potential PET-OMat, screening and relaxations of candidate slabs, 3 runs (at most 112 atoms): from 29 s (1 face) to 2.3 min (12 faces) on 16 vCPUs (AMD EPYC), summing to 3.4 min.", "r²SCAN relaxation in a fixed cell, 5 runs (cell with vacuum): from 18 s (15 atoms, 64 k-points, 4 steps) to 1.8 min (40 atoms, 30 k-points, 4 steps) on 16 vCPUs (AMD EPYC), summing to 4.8 min.", "r²SCAN single point, 7 runs: from 29 s (10 atoms, 1,053 k-points) to 2.8 min (40 atoms, 63 k-points, cell with vacuum) on 16 vCPUs, summing to 9.2 min.", "r²SCAN single point, 3 runs: from 68 s (15 atoms, 144 k-points, cell with vacuum) to 1.7 min (5 atoms, 1,872 k-points) on 4 vCPUs (AMD EPYC), summing to 4.0 min.", "Together these used 4.9 vCPU-hours.", "These runs were for 5 cuts of its faces together."]}}